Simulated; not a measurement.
{"fragment": "BF", "formula": "BF", "face": "Ir(211)", "about": "Part of a network of reactions for the thermal atomic layer deposition of Ir on itself. The slab was cut from the crystal at rev-vdW-DF2's lattice (a = 3.859 Å), and is 8.5 Å thick, with its lowest 50% of atoms held. It has (111) terraces three atoms wide, between (100) steps. In rev-vdW-DF2's tests of this slab with Cl, CO and an adatom, a finer k-mesh than the energies' moved an energy of adsorption by up to 0.008 eV (0.4%), a wider cell (where the site was the same) by 0.009 eV (0.5%), and more held layers by 0.02 eV (1.2%), where the percentages are of those energies' mean size.", "method": "Plane-wave PAW DFT. rev-vdW-DF2 made the structures and vibrations, from starts that learned potentials proposed, and r²SCAN+rVV10, optB88-vdW and RPBE are single points on those structures. optB88-vdW is close kin to rev-vdW-DF2, so their agreement shows little, and RPBE has no dispersion, so it binds large fragments too weakly. A star marks what is adsorbed. Each fragment is alone in its cell on a clean face, where a film that grows is crowded and rough. Energies are electronic, with no zero-point energy unless they say so. The slab is Ir72, with its lowest 36 atoms held, in a cell of 1.09 nm² by 25 Å, with a dipole correction. Its k-mesh is 2×2 shifted for structures and 3×3 shifted for energies, which are extrapolated from a Gaussian smearing of 0.2 eV. Each energy had a search for lower electronic states. rev-vdW-DF2's also tested for a magnet, and the other methods have spin only where it found one. Free molecules and solids were relaxed in rev-vdW-DF2 too, in cells and meshes of their own, and each method has one cutoff for them and the slab. Atoms count as bonded within 1.22 times the sum of their covalent radii plus 0.1 Å, and hollows of different stacking aren't told apart. Wavenumbers are with the slab held still, so by the reduced mass the stretch of a bond to one of its atoms is too low, by up to about half where that atom is much the lighter.", "search": "The learned potential PET-MAD relaxed 40 starts, which were made by docking it at random sites. It then tried 16 changes to the lowest. Another learned potential relaxed 48 more starts. DFT relaxed 5 of the proposed structures.", "known_errors": ["Against 9 binding energies of H, O and small molecules on Ru, Rh and Ir, derived from measurements, the mean absolute error was 0.33 eV (29% of the mean size) in rev-vdW-DF2, 0.49 (43%) in r²SCAN+rVV10, 0.33 (29%) in optB88-vdW and 0.29 (25%) in RPBE. In rev-vdW-DF2, all of them were too strong. RPBE's error is mostly that of NH₃ and two alkanes, which it binds too weakly or not at all. In rev-vdW-DF2, 7 differences between them of over 0.2 eV (0.61 on average) were 25% off, and 100% had the right sign. So rev-vdW-DF2 missed our pass mark (0.2 eV and 25%, with differences under 50% off and 85% right in sign). Trends between faces are barely tested. No measured case had a halogen, a precursor or a large ligand, or was on Mo or a compound.", "A random 75 early fragments were searched again, about three times as hard and from another seed. In rev-vdW-DF2 that found a state over 0.1 eV lower (3% of a mean formation energy) in 6 of them, by at most 0.8 eV. The larger ones among them had had about 50 to 65 starts on PET-MAD, where later ones have 112."], "formation_energy_eV": {"reaction": "BH3(g) + HF(g) → BF* + 2 H2(g)", "rev-vdW-DF2": -3.53, "r²SCAN+rVV10": -3.83, "optB88-vdW": -3.39, "RPBE": -3.02, "range": "0.81 eV, 24% of their mean size (0.44 eV without RPBE)", "signs": "agree"}, "in_rev-vdW-DF2": {"bonded": "B to 4 Ir", "bonds_to_the_slab_Å": {"B1–Ir(s)": [2.25, 2.25, 2.26, 2.26]}, "own_bonds_Å": {"B1–F2": 1.34}, "bader_charge_e": 0.12, "bader_charges_e": {"B1": 0.96, "F2": -0.84}, "work_function_eV": {"clean": 5.53, "with_it": 5.7}, "d_band_centre_of_the_bonded_atoms_when_clean_eV": -2.06, "largest_move_of_a_slab_atom_Å": 0.07, "wavenumbers_cm-1": "152 160 295 335 345 1152", "poses_and_their_eV_above_it_on_the_structures_mesh": [["B to 4 Ir", 0.0], ["B to 3 Ir", 0.31], ["B to 3 Ir", 0.34]], "structure_Å": "B1 0.00 0.00 0.43; F2 0.39 0.48 1.62; Ir(s) 1.42 -0.41 -1.28; Ir(s) -0.68 1.31 -1.28; Ir(s) -2.15 -0.49 0.00; Ir(s) -0.05 -2.21 0.00"}, "run_times": ["a search for a fragment's poses with the learned potential PET-MAD (74 atoms): 150 s on 16 vCPUs (AMD EPYC).", "relaxations with a learned potential, and not DFT (74 atoms): 7 s on one shared H100.", "rev-vdW-DF2 relaxation of a slab, 6 runs (72 to 74 atoms): 37 to 175 s each on 16 vCPUs (AMD EPYC, Intel Xeon).", "rev-vdW-DF2 single point on a slab, with a search for lower electronic states, 3 runs (72 to 74 atoms): 23 to 711 s each on 16 vCPUs (AMD EPYC, Intel Xeon).", "r²SCAN+rVV10 single point on a slab, with a search for lower electronic states, 2 runs (72 to 74 atoms): 120 to 143 s each on 16 vCPUs (AMD EPYC).", "optB88-vdW single point on a slab, with a search for lower electronic states, 2 runs (72 to 74 atoms): 48 to 58 s each on 16 vCPUs (AMD EPYC).", "RPBE single point on a slab, with a search for lower electronic states, 2 runs (72 to 74 atoms): 37 s each on 16 vCPUs (AMD EPYC).", "rev-vdW-DF2 force constants of an adsorbate by finite differences in the DFT code (74 atoms): 216 s on 16 vCPUs (AMD EPYC)."]}